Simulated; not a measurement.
{"formula": "Cs3Bi2ScS6", "space_group": "C2/m", "property": "refractive index and optical absorption", "method": {"name": "r²SCAN with spin–orbit coupling, by independent particles, with the shift that would give HSE06's gap without the coupling, and without excitons, local fields or phonons", "program": "dft", "known_error": "In our tests it missed 15 measured gaps of compounds of Tl, Pb or Bi by 0.4 eV on average, mostly too low, and eight refractive indices were 4% too high."}, "notes": ["Each transition is smeared by 0.1 eV, which limits how well an onset is placed.", "The remaining notes are on the crystal's structure and ground state.", "Without spin–orbit coupling, the gap in r²SCAN+rVV10 of a compound of Pb, Bi or Po can be far wider than the real one, as it is in PbTe and Bi₂Te₃.", "With spin–orbit coupling a gap in r²SCAN+rVV10 is usually too narrow, so it needn't be nearer the real one than the gap without."], "caution": "Some of these results are doubtful; see the notes after them.", "structure": {"cell": {"a": 7.05, "b": 12.204, "c": 8.309, "beta": 106.43}, "sites": [["Cs", "2a", 0, 0, 0], ["Cs", "4g", 0, 0.3279, 0], ["Bi", "4h", 0, 0.1663, 0.5], ["Sc", "2d", 0, 0.5, 0.5], ["S", "4i", 0.2496, 0, 0.686], ["S", "8j", 0.2173, 0.3437, 0.6834]], "relaxed_in": "r²SCAN+rVV10", "starting_structure": "a calculated one from the Alexandria database"}, "values": {"refractive_index_at_long_wavelengths": 2.69, "electronic_permittivity": 7.22, "refractive_index_at_589_nm": 3.17, "refractive_index_at_589_nm_by_polarisation": {"perpendicular to the ab plane": 2.77, "along a": 3.35, "along b": 3.35}, "birefringence_at_long_wavelengths": 0.284, "birefringence_at_589_nm": 0.575, "abbe_number": null, "onset_of_direct_absorption_at_1_per_μm_eV": 2.28, "onset_above_band_gap_eV": 0.31, "onset_of_direct_absorption_at_10_per_μm_eV": 2.42, "direct_absorption_at_589_nm_per_μm": 0.21, "efficiency_of_an_ideal_solar_cell_0.5_μm_thick_by_direct_absorption_percent": 15.9}, "ground_state": {"method": "r²SCAN+rVV10", "program": "dft", "energy_above_hull_meV_per_atom": 3, "magnetic_order": "none"}, "notes_on_the_results": {"notes": ["Every transition is moved up by 0.33 eV, which without the coupling would make the least direct gap 2.50 eV, as in HSE06. The coupling narrows r²SCAN's least direct gap by 0.51 eV, to 1.65 eV, which the shift makes 1.98 eV. It narrows r²SCAN's band gap by 0.51 eV, and the same change turns the 2.49 eV in HSE06 into 1.97 eV.", "The polarisations' onsets lie close together: their spread, from where one reaches 1 per μm to where all do, is 0.07 eV.", "Up to 9 eV, the mean ε₂, smoothed by 0.1 eV, has peaks of 5.7 at 2.6 eV, 9.7 at 3.5 eV and 10 at 5.7 eV.", "Light of 589 nm lies above the direct gap, so the index there is the real part of a complex one, which we haven't tested and which can change fast with the wavelength. The mean index rises by 0.5121 from 656 to 486 nm, for an Abbe number of 4.2, which doesn't count, since the crystal absorbs at or near those wavelengths.", "Sunlight (AM1.5G) offers 15.2 mA/cm² above the band gap of 1.97 eV, of which a film 500 nm thick on a mirror, with no reflection at its front, absorbs 10.4. With only the radiative loss of a perfect absorber with that gap, a film's efficiency would be 15.9%.", "Without the coupling, by the same functional and shift, absorption would reach 1 per μm at 2.95 eV, which is 0.46 eV above its band gap of 2.49 eV; the spread between polarisations would be 0.10 eV; the index at 589 nm would be 2.86; a film's efficiency would be 4.8%."]}, "run_times": {"this_property": ["r²SCAN single point, 2 runs (12 atoms): 11 s (30 k-points) and 41 s (108 k-points) on 4 vCPUs (Intel Xeon).", "r²SCAN single point with band energies (12 atoms, 30 k-points, bands at 76 k-points): 6 s on 16 vCPUs (AMD EPYC).", "r²SCAN single point with band energies, 2 runs (12 atoms, 30 k-points): 9 s (bands at 10 k-points) and 25 s (bands at 36 k-points) on 4 vCPUs (Intel Xeon).", "HSE06 single point with band energies (12 atoms, 30 k-points, bands at 6 k-points): 47 s on 16 vCPUs (Intel Xeon).", "r²SCAN+SOC single point with band energies (12 atoms, 30 k-points, with a search for the band edges over many further k-points): 10 s on 16 vCPUs (AMD EPYC).", "r²SCAN+SOC single point with independent-particle optics (12 atoms, 36 k-points, 972-point k-mesh for the optics, 236 bands): 5.6 min on 16 vCPUs (AMD EPYC).", "r²SCAN single point with independent-particle optics (12 atoms, 36 k-points, 972-point k-mesh for the optics, 118 bands): 67 s on 16 vCPUs (AMD EPYC).", "r²SCAN single point with independent-particle optics (12 atoms, 48 k-points, 118 bands, k·p interpolation between the k-points): 78 s on 4 vCPUs (Intel Xeon).", "Together these used 2.3 vCPU-hours."]}}